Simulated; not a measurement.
{"formula": "La2MgAl3", "space_group": "P6_3/mmc", "property": "electric field gradients and quadrupole couplings", "method": {"name": "r²SCAN", "program": "dft", "known_error": "In our tests on 74 crystals, 83 quadrupole couplings of various elements lay typically 10% from the measured ones, and within 25% four times in five, though small ones can be far off."}, "notes": ["The gradients are for atoms at rest. Vzz is the tensor's principal value of largest size. A coupling is the size of eQVzz/h, for the isotope's tabulated quadrupole moment Q (Stone, IAEA, INDC(NDS)-0833, 2021)."], "caution": "Some of these results are doubtful; see the notes after them.", "values": {"sites": {"La": {"Vzz_1e21_V_per_m2": 14.9, "asymmetry": 0.0, "isotope": "139La", "quadrupole_coupling_size_MHz": 74.2, "highest_NQR_line_MHz": 15.9}, "Mg": {"Vzz_1e21_V_per_m2": 0.25, "asymmetry": 0.0, "isotope": "25Mg", "quadrupole_coupling_size_MHz": 1.2, "highest_NQR_line_MHz": 0.359}, "Al": {"Vzz_1e21_V_per_m2": 1.77, "asymmetry": 0.46, "Vzz_axis": "at right angles to c", "isotope": "27Al", "quadrupole_coupling_size_MHz": 6.27, "highest_NQR_line_MHz": 1.81}}}, "structure": {"cell": {"a": 5.935, "c": 9.286}, "sites": [["La", "4f", "1/3", "2/3", 0.0789], ["Mg", "2a", 0, 0, 0], ["Al", "6h", 0.8246, 0.6492, 0.25]], "relaxed_in": "r²SCAN", "starting_structure": "a calculated one from the Alexandria database"}, "ground_state": {"method": "r²SCAN", "program": "dft", "energy_above_hull_meV_per_atom": 0, "magnetic_order": "none"}, "notes_on_the_results": {"notes": ["By Löwdin's projections, Al's p orbital along the axis of Vzz holds 0.69 electrons, and the two across it 0.86 each on average. These counts move charge from anions to cations, so they compare only between sites with like neighbours, and to about 0.03 electron. In our tests an imbalance of under 0.2 electron followed the gradient poorly.", "At La and Mg, a coarser mesh of k-points may change the gradient by up to a quarter, or by 0.04 × 10²¹ V/m² where it is small."]}, "run_times": {"this_property": ["r²SCAN single point with electric field gradients (12 atoms, 847 k-points): 8 s on 16 vCPUs (AMD EPYC).", "r²SCAN single point with electric field gradients (12 atoms, 486 k-points): 16 s on 4 vCPUs (AMD EPYC).", "r²SCAN single point (12 atoms, 486 k-points): 24 s on 4 vCPUs (AMD EPYC).", "Together these used 4.8 vCPU-minutes."]}}